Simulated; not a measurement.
{"formula": "Cs2(AsF6)Cl", "space_group": "R-3m", "property": "Bader charges", "method": {"name": "r²SCAN, with Bader's analysis of the density", "program": "our DFT code", "known_error": "In our tests on over 100 crystals, our DFT code's and VASP's mean charges of an element differed by 0.01 e in the median, and by about 0.3 e at most, in perchlorates, where our DFT code's match a calculation with all the electrons."}, "notes": ["A Bader charge is not an oxidation state: in a salt it's usually smaller, and in an alloy it also counts how the atoms share the space.", "Our own script averages the atoms' charges, and gives any maximum of the density on a bond between two like atoms of a non-metal or metalloid to those atoms.", "The remaining notes are on the crystal's structure and ground state.", "The gap of a halide in r²SCAN is typically 25 to 35% too narrow, by our tests."], "structure": {"cell": {"a": 5.392, "c": 54.613}, "sites": [["Cs", "6c", 0, 0, 0.1173], ["Cs", "6c", 0, 0, 0.284], ["As", "3a", 0, 0, 0], ["As", "3b", 0, 0, 0.5], ["Cl", "6c", 0, 0, 0.4166], ["F", "18h", 0.1516, 0.8484, 0.0185], ["F", "18h", 0.152, 0.848, 0.4816]], "relaxed_in": "r²SCAN", "starting_structure": "a calculated one from the Alexandria database"}, "values": {"mean_charges_e": {"Cs": 0.92, "As": 3.26, "Cl": -0.86, "F": -0.71}, "mean_basin_volumes_Å3": {"Cs": 38.5, "As": 5.0, "Cl": 42.1, "F": 15.4}}, "ground_state": {"method": "r²SCAN", "program": "our DFT code", "energy_above_hull_meV_per_atom": 21, "magnetic_order": "none"}, "notes_on_the_results": {"notes": ["The basins leave out 5% of the cell, where the density is under 0.001 electrons per bohr³."]}, "run_times": {"this_property": ["Our DFT code, r²SCAN single point with Bader charges (20 atoms, 100 k-points): 49 s on 4 vCPUs (Intel Xeon)."]}}